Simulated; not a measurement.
{"formula": "Li2Ag2Au2InAl", "space_group": "P-4m2", "property": "electric field gradients and quadrupole couplings", "method": {"name": "r²SCAN", "program": "dft", "known_error": "These runs use's own PAW data, which differ from the ground state's."}, "notes": ["The gradients are for atoms at rest. Vzz is the tensor's principal value of largest size. A coupling is the size of eQVzz/h, for the isotope's tabulated quadrupole moment Q (Stone, IAEA, INDC(NDS)-0833, 2021). A site's number counts its element's sites in the structure's order.", "Spin–orbit coupling is left out, which can move the gradients at and beside Au and In. In our tests it moved some heavy elements' by next to nothing, and Bi's in Bi₂Se₃ by over half."], "caution": "Some of these results are doubtful; see the notes after them.", "structure": {"cell": {"a": 4.415, "c": 6.739}, "sites": [["Li", "1a", 0, 0, 0], ["Li", "1c", 0.5, 0.5, 0.5], ["Ag", "2g", 0, 0.5, 0.2687], ["Au", "2g", 0, 0.5, 0.7228], ["In", "1b", 0.5, 0.5, 0], ["Al", "1d", 0, 0, 0.5]], "relaxed_in": "r²SCAN", "starting_structure": "a calculated one from the Open Quantum Materials Database"}, "values": {"sites": {"Li1": {"Vzz_1e21_V_per_m2": -0.02}, "Li2": {"Vzz_1e21_V_per_m2": 0.03}, "Ag": {"Vzz_1e21_V_per_m2": 1.02, "asymmetry": 0.06}, "Au": {"Vzz_1e21_V_per_m2": -1.96, "asymmetry": 0.64, "Vzz_axis": "at right angles to c", "isotope": "197Au", "quadrupole_coupling_size_MHz": 26.0, "highest_NQR_line_MHz": 13.8}, "In": {"Vzz_1e21_V_per_m2": -1.72, "asymmetry": 0.0, "isotope": "115In", "quadrupole_coupling_size_MHz": 32.1, "highest_NQR_line_MHz": 5.35}, "Al": {"Vzz_1e21_V_per_m2": 0.38, "asymmetry": 0.0, "isotope": "27Al", "quadrupole_coupling_size_MHz": 1.35, "highest_NQR_line_MHz": 0.406}}}, "ground_state": {"method": "r²SCAN", "program": "dft", "energy_above_hull_meV_per_atom": 3, "magnetic_order": "none"}, "notes_on_the_results": {"notes": ["At Au, a coarser mesh of k-points changes the gradient by 9%.", "By Löwdin's projections in the DFT code, Au's d orbitals hold 9.70 electrons, and dxy + dx²−y² − (dxz + dyz)/2 − dz² is +0.03, with z along the axis of Vzz. These counts move charge from anions to cations, so they compare only between sites with like neighbours, and to about 0.03 electron. A positive imbalance makes Vzz more positive, but uneven p orbitals, which aren't counted, often outweigh it.", "The gradient at Au is less sure than the known error says. Those of linear gold(I) were 11 to 38% too small, and those of square-planar gold(III) up to 1.9 mm/s off, most of all where the measured one is near zero.", "At Li1, Li2, Ag, In and Al, a coarser mesh of k-points may change the gradient by up to a quarter, or by 0.04 × 10²¹ V/m² where it is small.", "At Li1 the asymmetry comes out as 0.00, and 7Li's coupling and highest NQR line as 0.022 and 0.011 MHz. Only Vzz is given as a value, and it shows only that the gradient is near zero, since in a metal so small a one may be mostly the k-mesh's noise.", "At Li2 the asymmetry comes out as 0.00, and 7Li's coupling and highest NQR line as 0.028 and 0.014 MHz. Only Vzz is given as a value, and it shows only that the gradient is near zero, since in a metal so small a one may be mostly the k-mesh's noise."]}, "run_times": {"this_property": ["r²SCAN single point with electric field gradients (8 atoms, 3,042 k-points): 80 s on 4 vCPUs (Intel Xeon).", "r²SCAN single point with electric field gradients on a coarser k-mesh as a check (8 atoms, 1,400 k-points): 50 s on 4 vCPUs (Intel Xeon).", "r²SCAN single point (8 atoms, 640 k-points): 33 s on 4 vCPUs (Intel Xeon).", "Together these used 11 vCPU-minutes."]}}